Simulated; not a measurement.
{"film": "amorphous In–Ga–Zn oxide (In:Ga:Zn = 3:1:1)", "defect": "an oxygen vacancy", "method": "Plane-wave PAW DFT in VASP 6.6.1, with the potentials In_d, Ga_d_GW, Zn, O and H, at 450 eV, in a periodic amorphous cell of about 72 metal atoms, made self-consistent at the one k-point (¼, ¼, ¼). Each run begins with a rough one in PBEsol, which in a charged cell gives a BRMIX warning, as it starts from neutral atoms. Every run is a single point at a structure that r²SCAN relaxed in our DFT code, in a cell that a learned potential had quenched. A defect's structure is a minimum from a search about one site. It needn't be the lowest there, nor its charge the stable one. The cell has one defect for about 100 O, and a uniform background cancels any charge. Its O are matched to the perfect film's by the least movement, which also names any vacant site, and a distance from the defect is from the nearest of that site and its H. The O K edge is the absorption of X-rays by one O's 1s electron, in the dipole approximation, as the mean of three polarisations. The cell is made self-consistent, without spin, with a whole 1s electron or half of one taken from that O and from the cell, in the meta-GGA r²SCAN or LAK. With that density held, the empty levels are found at four special k-points. A line's energy is its level, plus the cost in total energy of the whole hole in the same functional, plus one constant for each method, which puts crystalline ZnO's highest peak at 537.6 eV, the median of seven published spectra, which span 1.1 eV. Lines are Gaussians, 1 eV wide at half height, and there are no vibrations or excitations of a second electron. Everything is for 528 to 548 eV. The edge is where the cross-section first reaches 0.25 Mb, the mean energy is weighted by it, and a peak is a maximum that stands out by 3% of the highest. An initial-state shift is the depth of r²SCAN's 1s level with no hole, less the mean in the perfect cell. For that, the levels of the half of the atoms that lie furthest from the defect are aligned with the perfect cell's. The O is the hydroxyl's, or at a vacancy the one within 4 Å whose level the vacancy changes most, up or down. It's compared with the O at the same site of the perfect film. A film's spectrum would be the mean over all its O. In, Ga and Zn count as bonded to O within 2.65, 2.35 and 2.5 Å, and to H within 2.45, 2.2 and 2.25, and H to O within 1.3.", "film's_making": "The film is modelled by 8 cubic, periodic and stoichiometric cells of 168 atoms, with no surface and no hydrogen of their own. A learned potential cooled each from a melt, at 10 K/ps from 1,900 to 700 K, at no pressure. r²SCAN relaxed the cells to zero pressure, though a cube keeps a shear stress of about 1 GPa, and aged them: it put a vacancy (neutral, and +2) or a proton at each O, or a hydride beside each metal atom, relaxed, undid that and relaxed again, and kept any form that was over 0.04 eV lower with no O–O or metal–metal bond. A wider search can still find lower ones. A sputtered or ALD film isn't made so, and its structure may differ.", "known_errors": "At three sites in r²SCAN with a whole hole, a 3×3×3 mesh in place of the four k-points changed the cross-section by 1% on average, and moved the edge and peaks by at most 0.1 eV, though a faint peak can come or go. No larger cell was tried, and no second code has repeated a spectrum.", "lab_check": "Six measured peaks of crystalline β-Ga₂O₃, In₂O₃ and Mg(OH)₂ were compared with our nearest ones. On the scale that we had fixed beforehand, from the highest peaks of ZnO and MgO, r²SCAN's with a whole hole were 1.0 eV off on average, or 30% of the peaks' spacing, which misses our bar of 15%. That matched different peaks of MgO, so after seeing the spectra we set the scale here on ZnO alone. On it the miss is 0.5 eV (15%) with a whole hole in either functional, which is no fresh test. Half a hole does as well on the oxides, but gives no separate first peak in the hydroxide. The heights weren't checked, and we found no measured spectrum of a film like these or of a defect.", "series": "O K edges: oxygen vacancies in amorphous In–Ga–Zn oxide (In:Ga:Zn = 3:1:1)", "cell": {"name": "cell 5, site 107", "atoms_with_no_defect": "In42 Ga14 Zn14 O98", "side_Å": 13.07, "film's_density_g/cm³": 6.27}, "charge": "0", "metals_about_the_vacant_site_in_the_perfect_film": "In3Zn", "atoms_within_4_Å_of_the_defect_or_described_below,_by_their_numbers_in_this_cell,_xyz_in_Å": "the vacant site: 0.00 0.00 0.00; In 31: -0.92 -0.01 1.72; In 24: -1.48 -1.14 -0.93; Zn 59: 0.09 2.34 -0.81; O 77: 0.55 -1.64 -1.99; In 5: 2.02 -1.64 -0.52; Zn 68: 2.24 1.13 1.44; O 93: -1.46 2.06 1.54; O 127: 1.31 1.60 -2.12; O 104: 0.95 0.48 2.77; O 95: -2.86 -0.59 0.70; O 88: 3.00 0.30 -0.13; O 74: -1.46 0.28 -2.70; O 126: 1.17 2.80 0.76; O 96: 2.04 -2.11 1.55; O 137: -0.99 -3.20 -0.38; In 19: 0.54 -0.05 -3.47; O 92: -0.58 -2.21 2.72; O 110: -1.48 3.14 -1.60; Zn 57: -0.31 -3.63 1.41", "about_this_form": ["In r²SCAN this form's highest filled level lies over the conduction edge or within 0.3 eV of it, so in a larger cell the band may take its electrons."], "O": "atom 95", "is": "the most changed O within 4 Å", "neighbours_(and_how_many_O_each_metal_has)": "Zn at 1.89 Å (4 O), In at 2.19 Å (6 O), In at 2.21 Å (5 O), In at 2.27 Å (5 O)", "from_the_defect_Å": 3.0, "in_the_perfect_film": "Zn at 1.89 Å (3 O), In at 2.20 Å (6 O), In at 2.23 Å (6 O), In at 2.25 Å (6 O)", "moved_from_there_Å": 0.18, "initial-state_shift_in_r²SCAN_eV": 0.22, "of_which_the_change_from_the_perfect_film_eV": -0.31, "absorption_in_the_perfect_film": {"cross-section_in_Mb_at_every_0.5_eV_from_528_eV": {"r²SCAN, whole hole": "0.00 0.00 0.00 0.00 0.00 0.00 0.02 0.07 0.18 0.38 0.66 1.03 1.42 1.50 1.13 0.72 0.61 0.64 0.65 0.66 0.72 0.75 0.74 0.71 0.60 0.46 0.40 0.37 0.30 0.26 0.25 0.23 0.21 0.21 0.21 0.21 0.22 0.24 0.26 0.26 0.28", "r²SCAN, half a hole": "0.00 0.00 0.00 0.00 0.00 0.02 0.05 0.11 0.22 0.36 0.56 0.87 1.34 1.60 1.30 0.92 0.82 0.80 0.78 0.85 0.95 0.97 1.00 0.97 0.76 0.62 0.57 0.48 0.39 0.34 0.31 0.27 0.25 0.24 0.24 0.24 0.26 0.28 0.28 0.28 0.31", "LAK, whole hole": "0.00 0.00 0.00 0.00 0.00 0.00 0.02 0.07 0.18 0.38 0.66 1.05 1.41 1.48 1.13 0.72 0.58 0.59 0.60 0.62 0.69 0.72 0.71 0.68 0.58 0.45 0.39 0.36 0.30 0.26 0.24 0.22 0.21 0.20 0.20 0.21 0.22 0.24 0.26 0.26 0.27"}, "peaks_in_eV_(and_Mb)": {"r²SCAN, whole hole": "534.3 (1.53), 538.5 (0.75)", "r²SCAN, half a hole": "534.5 (1.60), 539.2 (1.01)", "LAK, whole hole": "534.3 (1.50), 538.5 (0.72)"}, "edge_eV": {"r²SCAN, whole hole": 532.2, "r²SCAN, half a hole": 532.1, "LAK, whole hole": 532.2}, "mean_energy_eV": {"r²SCAN, whole hole": 537.81, "r²SCAN, half a hole": 538.04, "LAK, whole hole": 537.79}}, "absorption_with_the_defect": {"cross-section_in_Mb_at_every_0.5_eV_from_528_eV": {"r²SCAN, whole hole": "0.00 0.00 0.00 0.00 0.03 0.08 0.16 0.29 0.40 0.55 0.75 0.88 0.90 0.86 0.85 0.82 0.76 0.72 0.71 0.76 0.81 0.79 0.72 0.62 0.49 0.41 0.39 0.35 0.31 0.28 0.25 0.22 0.21 0.21 0.21 0.24 0.28 0.31 0.30 0.31 0.32", "r²SCAN, half a hole": "0.00 0.00 0.01 0.05 0.12 0.18 0.27 0.33 0.43 0.60 0.74 0.85 0.92 0.94 0.94 0.95 0.90 0.84 0.87 0.98 1.02 1.02 0.97 0.78 0.63 0.57 0.52 0.44 0.38 0.33 0.28 0.26 0.24 0.23 0.25 0.30 0.33 0.32 0.32 0.32 0.33", "LAK, whole hole": "0.00 0.00 0.00 0.01 0.03 0.09 0.17 0.29 0.40 0.57 0.77 0.87 0.88 0.85 0.84 0.78 0.72 0.67 0.67 0.74 0.79 0.76 0.69 0.60 0.47 0.40 0.38 0.35 0.31 0.27 0.24 0.21 0.20 0.20 0.21 0.24 0.29 0.30 0.30 0.30 0.31"}, "peaks_in_eV_(and_Mb)": {"r²SCAN, whole hole": "533.8 (0.90), 538.1 (0.81)", "r²SCAN, half a hole": "535.4 (0.95), 538.4 (1.02)", "LAK, whole hole": "533.7 (0.88), 538.0 (0.79)"}, "edge_eV": {"r²SCAN, whole hole": 531.37, "r²SCAN, half a hole": 530.91, "LAK, whole hole": 531.35}, "mean_energy_eV": {"r²SCAN, whole hole": 537.86, "r²SCAN, half a hole": 537.87, "LAK, whole hole": 537.83}}, "change_from_the_perfect_film_eV": {"edge": {"r²SCAN, whole hole": -0.84, "r²SCAN, half a hole": -1.19, "LAK, whole hole": -0.84}, "mean energy": {"r²SCAN, whole hole": 0.05, "r²SCAN, half a hole": -0.16, "LAK, whole hole": 0.04}}, "run_times": ["r²SCAN ground state, with core levels and field gradients, in VASP, 2 runs (167 to 168 atoms): 597 to 1,169 s each on 16 vCPUs (AMD EPYC, Intel Xeon).", "r²SCAN single point with a core hole, and its absorption at that density, in VASP, 2 runs (167 to 168 atoms): 2,436 to 3,194 s each on 16 vCPUs (AMD EPYC).", "r²SCAN single point with half a core hole, and its absorption at that density, in VASP, 2 runs (167 to 168 atoms): 2,144 to 2,228 s each on 16 vCPUs (AMD EPYC).", "LAK single point with a core hole, and its absorption at that density, in VASP, 2 runs (167 to 168 atoms): 2,514 to 2,880 s each on 16 vCPUs (AMD EPYC, Intel Xeon).", "LAK ground state, with core levels and field gradients, in VASP, 2 runs (167 to 168 atoms): 1,030 to 1,102 s each on 16 vCPUs (AMD EPYC)."]}